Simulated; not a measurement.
{"formula": "RbNa2NpCl6", "space_group": "R3", "property": "magnetic ordering temperature, exchange couplings and magnons", "method": {"name": "r²SCAN+U (U = 1 eV on Np) fit to collinear orders' energies, with a classical Monte Carlo", "program": "The DFT code and UppASD 6.0.2", "known_error": "Our tests had too few crystals with such spins to give its error."}, "notes": ["These values belong to the calculated collinear order, which may well not be the real one, and another order would have others.", "The couplings are from the energies of collinear orders, with the relaxed crystal held. 10 runs were made, in cells of up to 40 atoms. The k-meshes have 12 to 25 points.", "The Curie–Weiss temperature is much rougher than an ordering temperature, and can have the wrong sign where couplings compete.", "With the same couplings, quantum spins S would have mean-field and Curie–Weiss temperatures (S + 1)/S times as large as these classical ones.", "With a U the couplings and magnons may still be too strong. Classical spins order too low, which can hide that in the temperature.", "The remaining notes are on the crystal's structure and ground state.", "The ground state's moments on neptunium are the spins alone, without the orbital moments that spin–orbit coupling brings. The real moments on neptunium, and their order, may be quite different, or they may vanish.", "r²SCAN+U can choose the wrong magnetic order, or give one to a crystal that really has none."], "caution": "Some of these results are doubtful; see the notes after them.", "values": {"curie_temperature_K": null}, "structure": {"cell": {"a": 7.251, "c": 19.698}, "sites": [["Rb", "3a", 0, 0, 0], ["Na", "3a", 0, 0, 0.2083], ["Na", "3a", 0, 0, 0.721], ["Np", "3a", 0, 0, 0.5237], ["Cl", "9b", 0.0004, 0.3253, 0.1241], ["Cl", "9b", 0.0973, 0.7436, 0.285]], "relaxed_in": "r²SCAN+U (U = 1 eV on Np)", "starting_structure": "a calculated one from the Alexandria database"}, "ground_state": {"method": "r²SCAN+U", "program": "dft", "energy_above_hull_meV_per_atom": 45, "magnetic_order": "ferromagnetic", "kind_of_order_is_decided_in_this_method": false}, "notes_on_the_results": {"notes": ["Because of the f moments of Np, none of the figures below is given as a value.", "They are fitted to E = −Σ J e·e over pairs of unit vectors, so a positive J favours parallel spins. There are 2 couplings, out to 7.8 Å, which take in those of longer bonds. The fit misses the energies by 0.00 meV per spin, where those energies span 0.07 meV per spin. The spins are Np 4.0 μB, by the orders' net moments. Spin–orbit coupling is left out, and the functional describes the f moments of Np badly, so what follows may be far from the truth.", "The chief couplings in meV, each with the first atom's number of such neighbours: Np–Np +0.01 (6 at 7.25 Å), +0.01 (6 at 7.79 Å).", "All of one atom's couplings add up to: Np +0.10 meV.", "In the model this order is stable against every small turn, so no spiral, canting or other order lies lower.", "In a classical Monte Carlo (UppASD) it orders at 0.31 K, against 0.39 K in mean field. The Curie–Weiss temperature is +0.39 K for these classical spins.", "Magnons, by UppASD's linear spin-wave theory without anisotropy: their band is 0.07 meV wide, and the stiffness D of ħω = Dq² is 0.47 meV Å², the geometric mean of three principal values that run from 0.38 to 0.70. That is an exchange stiffness A of 0.00 pJ/m.", "The remaining notes are on the crystal's structure and ground state.", "The magnetic order is undecided, since the lowest states are too close to rank with confidence. The spins lie 7.3 Å or more apart and hardly couple, so they would be paramagnetic at all but the lowest temperatures."]}, "run_times": {"this_property": ["r²SCAN+U single point, 8 runs (spin-polarised): from 20 s (20 atoms, 18 k-points) to 3.0 min (40 atoms, 12 k-points) on 16 vCPUs, summing to 10 min.", "r²SCAN+U single point, 2 runs (20 atoms, 25 k-points, spin-polarised): 64 to 96 s each on 4 vCPUs (Intel Xeon).", "UppASD, classical Heisenberg Monte Carlo temperature scan with the model's ground state and spin waves (1 spin and 6 couplings per cell, supercells of some thousands of spins): 16 s on 16 vCPUs (Intel Xeon).", "Together these used 3.0 vCPU-hours."]}}